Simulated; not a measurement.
{"formula": "AgVS2", "space_group": "C2/m", "property": "refractive index and optical absorption", "method": {"name": "r²SCAN by independent particles, moved to HSE06's gap, without excitons, local fields, phonons or spin–orbit coupling", "program": "dft", "known_error": "We have no test on magnets, and in our tests on 54 other crystals with direct gaps over 1.2 eV, it missed the refractive index measured below the gap by 3% on average."}, "notes": ["HSE06 can open a false gap in a magnetic chalcogenide, pnictide or intermetallic compound of V, Cr, Fe, Co or Ni that is really a metal, or make a real gap far too wide: in one of our tests three times the measured one.", "The onsets share the error of HSE06's gap. In our tests on 44 magnetic insulators of 3d metals, HSE06 missed the measured gap, mostly an edge of absorption, by 0.7 eV on average, and was usually too wide.", "The remaining notes are on the crystal's structure and ground state.", "r²SCAN can choose the wrong magnetic order, or give one to a crystal that really has none."], "caution": "Some of these results are doubtful; see the notes after them.", "structure": {"cell": {"a": 14.148, "b": 3.561, "c": 5.934, "beta": 100.73}, "sites": [["Ag", "4i", 0.0267, 0, 0.2567], ["V", "4i", 0.2493, 0, 0.2195], ["S", "4i", 0.1468, 0, 0.8624], ["S", "4i", 0.3412, 0, 0.6201]], "relaxed_in": "r²SCAN", "starting_structure": "a calculated one from the Alexandria database"}, "values": {"refractive_index_at_long_wavelengths": 3.16, "electronic_permittivity": 9.99, "refractive_index_at_589_nm": 3.9, "refractive_index_at_589_nm_by_polarisation": {"along b": 3.48, "along a": 3.64, "perpendicular to the ab plane": 4.56}, "birefringence_at_long_wavelengths": 0.138, "birefringence_at_589_nm": 1.079, "abbe_number": null, "onset_of_direct_absorption_at_1_per_μm_eV": 1.57, "onset_above_band_gap_eV": 0.11, "onset_of_direct_absorption_at_10_per_μm_eV": 1.91, "direct_absorption_at_589_nm_per_μm": 32, "efficiency_of_an_ideal_solar_cell_0.5_μm_thick_by_direct_absorption_percent": 28.0}, "ground_state": {"method": "r²SCAN", "program": "dft", "energy_above_hull_meV_per_atom": 13, "magnetic_order": "antiferromagnetic"}, "notes_on_the_results": {"notes": ["Every transition is moved up by 1.09 eV, which makes the least direct gap 1.56 eV, as in HSE06. The band gap in HSE06 is 1.46 eV, and without phonons nothing is absorbed between the two.", "The transition across r²SCAN's least direct gap is weak: its Kane energy 2|p|²/m is 0.08 eV, as a mean over polarisations. No transition at that point up to 3.0 eV higher has a mean Kane energy of 1 eV.", "Some polarisation reaches 1 per μm at 1.56 eV, and at 1.88 eV all of them do, a spread of 0.31 eV. The first polarisation lies at 30° from a and the last at 48° from a, 79° apart.", "Up to 9 eV, the mean ε₂, smoothed by 0.1 eV, has peaks of 9.1 at 2.1 eV and 9.2 at 5.0 eV.", "Light of 589 nm lies above the direct gap, so the index there is the real part of a complex one, which we haven't tested and which can change fast with the wavelength. The mean index doesn't rise from 656 nm to 486, where it is 4.04 and 2.92, so it has no Abbe number.", "Sunlight (AM1.5G) offers 30.6 mA/cm² above the band gap of 1.46 eV, of which a film 500 nm thick on a mirror, with no reflection at its front, absorbs 26.4 by direct transitions. With only the radiative loss of a perfect absorber with that gap, a film's efficiency would be 28.0%. That is as uncertain as the absorption near the edge.", "The shift exceeds the gap that it corrects, so the strength of the absorption near the edge is uncertain. Where that absorption is strong, the index is uncertain too, even at long wavelengths. In a magnet one shift for all transitions is crude, and those within an ion's own shell, which colour many such crystals, are missing.", "The remaining notes are on the crystal's structure and ground state.", "The crystal's relaxation began in space group P-1 with 8 atoms in the primitive cell, and ended within 0.03 Å of the higher symmetry of space group C2/m.", "Another structure of this formula, one built by analogy in space group P6_3/mmc, lies 6 meV per atom below the crystal.", "Against the structure on which the magnetic orders were first compared, the lowest one's relaxation strains the crystal by up to 4.4% and shifts atoms by up to 0.11 Å.", "Without a U, the gap in r²SCAN of a compound with moments on an open d shell can be several times too narrow."]}, "run_times": {"this_property": ["HSE06 single point with band energies, 2 runs (16 atoms, 30 k-points, bands at 10 k-points, spin-polarised): 73 to 83 s each on 16 vCPUs (Intel Xeon).", "PBEsol+U single point, 2 runs (16 atoms, 12 k-points, spin-polarised): 14 to 18 s each on 4 vCPUs (Intel Xeon).", "PBEsol+U search for the lowest filling of the orbitals (16 atoms, 12 k-points, spin-polarised, light settings): 5.4 min on 4 vCPUs (Intel Xeon).", "r²SCAN single point with independent-particle optics (16 atoms, 165 k-points, 167 bands, k·p interpolation between the k-points, spin-polarised): 2.3 min on 16 vCPUs (Intel Xeon).", "r²SCAN single point with independent-particle optics (16 atoms, 165 k-points, 1 k-point for the optics, 40 empty bands, spin-polarised): 50 s on 16 vCPUs (Intel Xeon).", "Together these used 1.9 vCPU-hours."]}}